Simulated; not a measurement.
{"formula": "RbCeTeS", "space_group": "R3m", "property": "magnetic ordering temperature, exchange couplings and magnons", "method": {"name": "r²SCAN+rVV10 fit to collinear orders' energies, with a classical Monte Carlo", "program": "The DFT code and UppASD 6.0.2", "known_error": "Our tests had too few crystals with such spins to give its error."}, "notes": ["These values belong to the calculated collinear order, which may well not be the real one, and another order would have others.", "The couplings are from the energies of collinear orders, with the relaxed crystal held. 14 runs were made, in cells of up to 16 atoms. The k-meshes have 36 to 100 points.", "The Curie–Weiss temperature is much rougher than an ordering temperature, and can have the wrong sign where couplings compete.", "With the same couplings, quantum spins S would have mean-field and Curie–Weiss temperatures (S + 1)/S times as large as these classical ones.", "The remaining notes are on the crystal's structure and ground state.", "r²SCAN leaves the 4f electron of trivalent Ce at the Fermi level, which can make an insulator a metal. A partly filled 4f shell has several states in r²SCAN, and a calculation can end in one that is up to 0.1 eV per atom above the lowest.", "r²SCAN+rVV10 can choose the wrong magnetic order, or give one to a crystal that really has none."], "caution": "Some of these results are doubtful; see the notes after them.", "values": {"neel_temperature_K": null}, "structure": {"cell": {"a": 4.436, "c": 24.146}, "sites": [["Rb", "3a", 0, 0, 0], ["Ce", "3a", 0, 0, 0.4847], ["Te", "3a", 0, 0, 0.2298], ["S", "3a", 0, 0, 0.7609]], "relaxed_in": "r²SCAN+rVV10", "starting_structure": "a calculated one from the Open Quantum Materials Database"}, "ground_state": {"method": "r²SCAN+rVV10", "program": "dft", "energy_above_hull_meV_per_atom": 28, "magnetic_order": "antiferromagnetic", "kind_of_order_is_decided_in_this_method": false}, "notes_on_the_results": {"notes": ["Because of the f moments of Ce, none of the figures below is given as a value.", "They are fitted to E = −Σ J e·e over pairs of unit vectors, so a positive J favours parallel spins. There are 4 couplings, out to 8.9 Å, which take in those of longer bonds. The fit misses the energies by 0.00 meV per spin, where those energies span 0.66 meV per spin. The spins are Ce 1.0 μB, by the orders' net moments. Spin–orbit coupling is left out, and the functional describes the f moments of Ce badly, so what follows may be far from the truth. One of the orders lies 0.16 meV per spin below the calculated order.", "The chief couplings in meV, each with the first atom's number of such neighbours and how their spins lie: Ce–Ce −0.15 (6 at 4.44 Å, 67% opposed), +0.03 (6 at 7.68 Å, 67% opposed), 0.00 (6 at 8.45 Å, 33% opposed), −0.02 (6 at 8.87 Å, parallel).", "All of one atom's couplings add up to: Ce +0.10 meV. In such a sum each counts as positive where it favours this order. In the model, parallel spins lie 0.49 meV per spin above this order, with the structure held.", "Cooled in UppASD, the model ends in a spiral or canted state, 0.31 meV per spin below this order. That gain is 85.7% of the cooled state's energy. In that state the Ce–Ce pairs at 4.44 Å that are parallel in this order have a mean cosine of −0.50, and the Ce–Ce pairs at 4.44 Å that are opposed in this order have a mean cosine of −0.50.", "In a classical Monte Carlo (UppASD) the cooled state orders at 1.3 K, against 2.8 K in mean field. That state isn't the collinear order that was calculated. In one direction its order has next to no stiffness, since its layers or chains are hardly coupled or since couplings cancel, and a lone layer or chain of such spins never quite orders. So the Monte Carlo's figure is only an estimate: the temperature at which the order spreads across the finite sample that was simulated, or across one of its layers. Whether and where the real crystal orders would depend on its anisotropy and on quantum fluctuations, which are left out. The Curie–Weiss temperature is −3.4 K for these classical spins.", "The remaining notes are on the crystal's structure and ground state.", "The magnetic order is undecided, since the lowest states are too close to rank with confidence.", "The gap depends on the order: in r²SCAN+rVV10 and on the same k-points, another state, with a net moment of 1.0 μB per formula unit, has a gap that is 0.06 eV narrower.", "Beside the open 4f shell of trivalent Ce, the gap in r²SCAN+rVV10 usually opens at the 4f levels, and one of this size was typically a third of HSE06's in our tests."]}, "run_times": {"this_property": ["r²SCAN+rVV10 single point, 6 runs (8 atoms, spin-polarised): from 61 s (72 k-points) to 2.0 min (80 k-points) on 4 vCPUs (AMD EPYC), summing to 9.6 min.", "r²SCAN+rVV10 single point, 8 runs (16 atoms, spin-polarised): from 86 s to 6.0 min (both of those: 48 k-points) on 16 vCPUs, summing to 23 min.", "UppASD, classical Heisenberg Monte Carlo temperature scan with the model's ground state (2 spins and 24 couplings per cell, supercells of some thousands of spins): 60 s on 16 vCPUs (Intel Xeon).", "Together these used 6.9 vCPU-hours."]}}